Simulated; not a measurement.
{"formula": "Sr2CaWN4", "space_group": "Pmn2_1", "property": "second-order optical susceptibility", "method": {"name": "r²SCAN perturbation theory to third order, for the electrons at low frequency with the ions held", "program": "The DFT code, with our own scripts for the figures over directions", "known_error": "In our tests on 17 crystals with gaps over 1.5 eV in r²SCAN, a main entry was typically 15% from the one measured with infrared light and at worst 3 times it, in NaNO₂, and small entries were far rougher."}, "notes": ["The response has local fields but no excitons, and keeps r²SCAN's own gap, which is about 2.5 eV on its k-mesh, though a mesh can miss the band edges.", "d is half of χ⁽²⁾, in Voigt's notation with x, y and z along a, b and c. Symmetry, and Kleinman's at low frequency, gives the entries that aren't listed, and all change sign in the inverted crystal.", "A powder's d is Kurtz and Perry's root mean square over orientations, which ignores phase matching. The largest d is a size, without its sign.", "The values leave out spin–orbit coupling.", "The remaining notes are on the crystal's structure and ground state.", "The gap in r²SCAN is typically 20 to 30% too narrow, by our tests."], "caution": "The crystal's structure or ground state is in some doubt; see the notes after the results.", "values": {"powder_d_pm_per_V": 4.83, "largest_d_with_pump_and_harmonic_polarised_alike_pm_per_V": 7.65, "light_polarised_for_that_d": "along c", "d_pm_per_V": {"d33": -7.65, "d31": 4.94, "d32": 4.57}, "refractive_indices_for_light_polarised": {"along a": 2.162, "along b": 2.128, "along c": 2.166}, "miller_ratio_pm_per_V": 0.101}, "structure": {"cell": {"a": 7.669, "b": 6.862, "c": 5.637}, "sites": [["Sr", "4b", 0.2443, 0.1762, 0], ["Ca", "2a", 0, 0.3563, 0.4923], ["W", "2a", 0, 0.6703, 0.9682], ["N", "2a", 0, 0.4103, 0.0739], ["N", "2a", 0, 0.6605, 0.6416], ["N", "4b", 0.2099, 0.8042, 0.044]], "relaxed_in": "r²SCAN", "starting_structure": "a calculated one from the Alexandria database"}, "ground_state": {"method": "r²SCAN", "program": "dft", "energy_above_hull_meV_per_atom": 55, "magnetic_order": "none"}, "notes_on_the_results": {"notes": ["Miller's ratio is the powder's d over the cube of the mean linear susceptibility. The run bounds its own numerical error at 0.04 pm/V in an entry of d.", "The remaining notes are on the crystal's structure and ground state.", "In a separate calculation of its elastic constants at 0 K, a strain lowered the structure's energy, so it came out mechanically unstable. These values are for it undistorted."]}, "run_times": {"this_property": ["r²SCAN DFPT Raman tensors and χ⁽²⁾ with their ground state (16 atoms, 48 k-points, further k-points of its own for the field's response): 54 s on 16 vCPUs (AMD EPYC)."]}}